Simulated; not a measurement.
{"formula": "Mg2Co2Al", "space_group": "Immm", "property": "electric field gradients and quadrupole couplings", "method": {"name": "r²SCAN", "program": "dft", "known_error": "In our tests on 74 crystals, none a known magnet or with a U, 83 quadrupole couplings lay typically 10% from the measured ones, but small ones can be far off, and in four salts with nearly degenerate d orbitals Fe's Mössbauer splittings were mostly 1.6 to 3 times too large."}, "notes": ["The gradients are for atoms at rest. Vzz is the tensor's principal value of largest size. A coupling is the size of eQVzz/h, for the isotope's tabulated quadrupole moment Q (Stone, IAEA, INDC(NDS)-0833, 2021).", "The gradients are those of the magnetic state, whose order, uneven filling of the orbitals or slight distortion can give a site a gradient or an asymmetry that the structure's symmetry forbids. Where it makes a site's atoms differ, the largest is given. An NQR line leaves out the hyperfine field of that order, which would split it.", "The remaining notes are on the crystal's structure and ground state.", "r²SCAN puts the magnetic metals Cr, Fe and Co too low in energy beside many of their compounds, so one that has been made can seem unstable, most of all where that element is among its competing phases.", "r²SCAN can give a metal moments that are too large, or that the real one lacks, and can choose the wrong order."], "caution": "Some of these results are doubtful; see the notes after them.", "values": {"sites": {"Mg": {"Vzz_1e21_V_per_m2": -1.21, "asymmetry": 0.87, "isotope": "25Mg", "quadrupole_coupling_size_MHz": 5.81, "highest_NQR_line_MHz": 1.57}, "Co": {"Vzz_1e21_V_per_m2": -3.06, "asymmetry": 0.54, "isotope": "59Co", "quadrupole_coupling_size_MHz": 31.1, "highest_NQR_line_MHz": 6.47}, "Al": {"Vzz_1e21_V_per_m2": 5.15, "asymmetry": 0.71, "Vzz_axis": "along c", "isotope": "27Al", "quadrupole_coupling_size_MHz": 18.3, "highest_NQR_line_MHz": 5.07}}}, "structure": {"cell": {"a": 4.064, "b": 4.926, "c": 7.709}, "sites": [["Mg", "4i", 0, 0, 0.3055], ["Co", "4g", 0, 0.2601, 0], ["Al", "2b", 0, 0.5, 0.5]], "relaxed_in": "r²SCAN", "starting_structure": "a guess, made by putting other elements into a known structure and scaling its cell"}, "ground_state": {"method": "r²SCAN", "program": "dft", "energy_above_hull_meV_per_atom": 235, "magnetic_order": "antiferromagnetic"}, "notes_on_the_results": {"notes": ["By Löwdin's projections, Al's p orbital along the axis of Vzz holds 0.91 electrons, and the two across it 1.05 each on average. These counts move charge from anions to cations, so they compare only between sites with like neighbours, and to about 0.03 electron. In our tests an imbalance of under 0.2 electron followed the gradient poorly.", "At Mg and Co, a coarser mesh of k-points may change the gradient by up to a quarter, or by 0.04 × 10²¹ V/m² where it is small.", "Where the asymmetry is near 1, Vzz's sign and axis say little.", "The remaining notes are on the crystal's structure and ground state.", "The crystal's relaxation moved far from the starting structure.", "Against the structure on which the magnetic orders were first compared, the lowest one's relaxation strains the crystal by up to 3.5% and shifts atoms by up to 0.05 Å."]}, "run_times": {"this_property": ["r²SCAN single point with electric field gradients, 2 runs (10 atoms, spin-polarised): 30 s (1,188 k-points) and 50 s (2,520 k-points) on 16 vCPUs (AMD EPYC).", "r²SCAN single point (10 atoms, 960 k-points, spin-polarised): 38 s on 16 vCPUs (AMD EPYC).", "Together these used 31 vCPU-minutes."]}}